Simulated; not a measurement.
{"formula": "CaSn0.875Zr0.125O3", "space_group": "Pnma", "property": "random alloy", "of": {"alloy": "CaSn1-xZrxO3", "x": 0.125}, "method": {"name": "r²SCAN on a special quasirandom cell of 120 atoms, at 0 K and without the entropy of mixing; the gap is HSE06's without spin–orbit coupling, self-consistent on one k-point, plus what a dense mesh adds in the end members, and with degenerate band edges averaged", "program": "The DFT code, and icet 4.0 for the arrangement", "known_error": "In our tests on crystals other than halides to which it gave 4 to 6 eV, HSE06 missed 14 measured band gaps by 0.4 eV on average, nearly always too narrow, and 28 edges of absorption by as much, either way."}, "notes": ["In our tests two codes' mixing energies differed by up to 1.3 meV per atom, which here would be 0.06 eV in the interaction parameter.", "The cell holds only 3 Zr atoms, so it is a rough stand-in for a random alloy, above all for the bowing.", "The distances are means over each shared site's 6 nearest atoms.", "Coordinates of k are in the reciprocal axes of the conventional cell."], "caution": "Some of these results are doubtful; see the notes after them.", "structure": {"cell": {"a": 5.695, "b": 7.911, "c": 5.522}, "sites": [["Ca", "4c", 0.053, 0.25, 0.486], [{"Sn": 0.875, "Zr": 0.125}, "4a", 0, 0, 0], ["O", "4c", 0.4615, 0.25, 0.6035], ["O", "8d", 0.2013, 0.5543, 0.698]], "relaxed_in": "r²SCAN", "starting_structure": "one between the relaxed CaSnO3 and CaZrO3, both begun in the structure of CaSnO3, which is a measured one from the Crystallography Open Database"}, "values": {"band_gap_eV": 4.51, "band_gap_with_spin_orbit_eV": 4.51, "gap_type": "indirect", "valence_top_at": "zone-boundary point k = (0.5, 0, 0.5)", "conduction_bottom_at": "Γ", "least_direct_gap_eV": 4.68, "end_members_gaps_in_this_structure_eV": {"CaSnO3": 4.19, "CaZrO3": 5.64}, "mixing_energy_meV_per_atom": -1.6, "interaction_parameter_eV_per_shared_site": -0.071, "formation_energy_eV_per_atom": -2.638, "density_g_per_cm3": 5.43, "volume_Å3_per_atom": 12.44, "volume_above_vegards_law_percent": 0.0, "mean_nearest_neighbour_distances_Å": {"Sn–O": 2.07, "Zr–O": 2.09}}, "ground_state": {"method": "r²SCAN", "program": "dft", "energy_above_hull_meV_per_atom": 0}, "notes_on_the_results": {"notes": ["The gap lies 0.1 eV above the line between the end members', and may be too wide by about as much, since so small a cell lacks the larger clusters that would narrow it. The bowing is in the same doubt.", "The bowing is of the gap from zone-boundary point k = (0.5, 0, 0.5) to Γ, which is 4.19 eV in CaSnO3 and 5.79 in CaZrO3.", "The structure is the supercell's average, in CaSnO3's symmetry, and the atoms lie up to 0.04 Å from its sites. A learned potential took the relaxation's first steps, and DFT finished it.", "The formation energy is relative to fcc Ca, grey Sn, ω-Zr (lower in r²SCAN than its usual form) and O₂ molecules."]}, "run_times": {"this_property": ["r²SCAN single point, 3 runs (20 atoms): from 10 s (36 k-points, spin-polarised) to 52 s (150 k-points) on 4 vCPUs, summing to 72 s.", "r²SCAN relaxation (20 atoms, 36 k-points, 5 steps): 17 s on 4 vCPUs (Intel Xeon).", "r²SCAN single point with band energies (20 atoms, 36 k-points, bands at 71 k-points): 7 s on 16 vCPUs (AMD EPYC).", "r²SCAN single point with band energies (20 atoms, 36 k-points, bands at 8 k-points): 17 s on 4 vCPUs (Intel Xeon).", "r²SCAN+SOC single point with band energies (20 atoms, 24 k-points, bands at 13 k-points): 12 s on 16 vCPUs (AMD EPYC).", "The learned potential PET-MAD, first guess at the structure, which DFT may not use (20 atoms): 12 s on 4 vCPUs (Intel Xeon).", "r²SCAN single point, 5 runs (20 atoms): from 9 s (48 k-points) to 20 s (150 k-points) on 4 vCPUs (AMD EPYC), summing to 67 s.", "r²SCAN relaxation, 2 runs (20 atoms): 14 s (36 k-points, 4 steps) and 15 s (24 k-points, 5 steps) on 4 vCPUs (AMD EPYC).", "r²SCAN relaxation (120 atoms, 2×2×2 k-mesh, 4 steps): 64 s on 16 vCPUs (AMD EPYC).", "r²SCAN single point with band energies, 2 runs: 12 s (20 atoms, 36 k-points, bands at 72 k-points) and 38 s (120 atoms, 1 k-point, bands at 4 k-points) on 16 vCPUs (AMD EPYC).", "r²SCAN single point with band energies, 3 runs (20 atoms): from 5 s (6 k-points, bands at 4 k-points) to 12 s (36 k-points, bands at 15 k-points) on 4 vCPUs (AMD EPYC), summing to 22 s.", "The learned potential PET-MAD, relaxations of the shaken end members, with the choice of their supercell (120 atoms): 42 s on 4 vCPUs (Intel Xeon).", "HSE06 single point with band energies, 4 runs (20 atoms, bands at 4 k-points): from 12 s (24 k-points) to 37 s (6 k-points) on 16 vCPUs (AMD EPYC), summing to 88 s.", "icet and the learned potential PET-MAD, search for a special quasirandom structure, and its relaxation to start DFT from (120 atoms): 43 s on 4 vCPUs (Intel Xeon).", "r²SCAN+SOC single point with band energies, 2 runs (20 atoms, 6 k-points, bands at 4 k-points): 12 to 13 s each on 4 vCPUs (AMD EPYC).", "HSE06 single point with unfolded bands (120 atoms, 1 k-point, bands at 4 k-points): 40 min on 16 vCPUs (AMD EPYC).", "Together these used 12 vCPU-hours.", "Of these, the runs added for a random alloy's supercell (methods run: r²SCAN, a learned potential, HSE06, r²SCAN+SOC) used 12 vCPU-hours.", "A calculation may also rest on runs that weren't added for it.", "Its runs, timed or not, include those on its pure end members."]}}